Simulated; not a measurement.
{"formula": "Rb2HfBr2F4", "space_group": "I4/mmm", "property": "orbital make-up of the electronic states", "method": {"name": "r²SCAN+rVV10, with Löwdin's projections of the states", "program": "our DFT code", "known_error": "In our tests on 61 crystals, our DFT code and VASP agreed within 0.05 eV on a centre and 1 point on a share nine times in ten, but another choice of orbitals often changes a share by 10 to 60% of itself, and typically moves a centre by 0.1 eV, or by 0.3 for an early metal's d and 0.7 for a metal's p."}, "notes": ["Our DFT code projects the states on free atoms' orbitals, made orthogonal by Löwdin's method, and our own script averages over energy, so counts and shares are approximate.", "A shell's centre is the mean energy of the middle 80% of its filled states, over all its element's atoms, and its marks are the means around their 10% and 90% points. Its count includes its share of the bonds, so a formally empty shell has one too.", "What a shell has below the lowest energy that is counted, as in the 2s bands of N, O and F, is left out, so its count can be short.", "Energies are from the valence-band top, and states are counted down to −12 eV, or −17 for Rb 4p. A shell may have gaps between its marks, so its centre is a mean and needn't be a level. Weight in a distant band can pull a mark far out, and the centre too.", "The shares of the highest filled and the lowest empty state are means over any states that are degenerate with them. Those within 0.3 eV can differ, since a flatter band nearby can outweigh that state.", "The rest of the states lies in shells that aren't named, such as most elements' outer s, or in no orbital, as between the atoms. Most metals' empty p shells aren't projected on, so their neighbours' counts and shares take in part of that weight.", "These states are calculated without spin–orbit coupling, which would split Br 4p, Hf 5d and Rb 4p.", "The remaining notes are on the crystal's structure and ground state.", "The gap of a halide in r²SCAN+rVV10 is typically 25 to 35% too narrow, by our tests.", "With spin–orbit coupling a gap in r²SCAN+rVV10 is usually too narrow, so it needn't be nearer the real one than the gap without."], "values": {"filled_shells": {"Rb 4p": {"electrons_per_atom": 6.0, "centre_eV": -7.83, "lower_mark_eV": -7.9, "upper_mark_eV": -7.7}, "Hf 5d": {"electrons_per_atom": 1.6, "centre_eV": -3.02, "lower_mark_eV": -4.1, "upper_mark_eV": -1.1}, "Br 4p": {"electrons_per_atom": 5.5, "centre_eV": -0.37, "lower_mark_eV": -1.8, "upper_mark_eV": -0.1}, "F 2p": {"electrons_per_atom": 5.6, "centre_eV": -2.74, "lower_mark_eV": -4.0, "upper_mark_eV": -2.0}}, "shares_within_0.3_eV_of_the_valence_band_top_percent": {"Br 4p": 92, "F 2p": 5, "Hf 5d": 1, "the rest": 2}, "shares_within_0.3_eV_of_the_conduction_band_bottom_percent": {"Hf 5d": 79, "F 2p": 10, "Br 4p": 6, "the rest": 6}, "shares_of_the_highest_filled_state_percent": {"Br 4p": 92, "F 2p": 7, "the rest": 2}, "shares_of_the_lowest_empty_state_percent": {"Hf 5d": 78, "F 2p": 9, "Br 4p": 4, "the rest": 9}}, "structure": {"cell": {"a": 7.139, "c": 9.15}, "sites": [["Rb", "4d", 0, 0.5, 0.25], ["Hf", "2a", 0, 0, 0], ["Br", "4e", 0, 0, 0.2904], ["F", "8i", 0.2776, 0, 0]], "relaxed_in": "r²SCAN+rVV10", "starting_structure": "a calculated one, made by putting other elements into a structure from the Materials Project or the Crystallography Open Database and relaxing it with the learned potential PET-OMat"}, "ground_state": {"method": "r²SCAN+rVV10", "program": "our DFT code", "energy_above_hull_meV_per_atom": 61, "magnetic_order": "none"}, "notes_on_the_results": {"notes": ["The highest energy at which Rb 4p holds most of the states is −7.73 eV, and the next band begins 3.40 eV above that."]}, "run_times": {"this_property": ["Our DFT code, r²SCAN+rVV10 single point with density of states (9 atoms, 5×5×5 k-mesh, 11×11×11 k-mesh for the density of states): 18 s on 16 vCPUs (Intel Xeon)."]}}